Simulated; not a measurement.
{"formula": "Ti4Rh3Zn", "space_group": "P4/mmm", "property": "Bader charges", "method": {"name": "r²SCAN, with Bader's analysis of the density", "program": "our DFT code", "known_error": "In our tests on over 100 crystals, our DFT code's and VASP's mean charges of an element differed by 0.01 e in the median, and by about 0.3 e at most, in perchlorates, where our DFT code's match a calculation with all the electrons."}, "notes": ["Sites are numbered by element in the order of the structure's list, and are given only where an element's atoms differ by 0.05 e or more.", "A Bader charge is not an oxidation state: in a salt it's usually smaller, and in an alloy it also counts how the atoms share the space.", "Our own script averages the atoms' charges, and gives any maximum of the density on a bond between two like atoms of a non-metal or metalloid to those atoms.", "Electrons between the atoms, as in an electride, count as an atom's unless the density has a maximum there.", "The remaining notes are on the crystal's structure and ground state.", "r²SCAN can give a metal moments that are too large, or that the real one lacks, and can choose the wrong order."], "values": {"mean_charges_e": {"Ti": 1.33, "Rh": -1.44, "Zn": -1.0}, "charges_of_unlike_sites_e": {"Ti1": 1.44, "Ti2": 1.23}, "mean_basin_volumes_Å3": {"Ti": 10.3, "Rh": 19.9, "Zn": 18.9}}, "structure": {"cell": {"a": 2.938, "c": 13.875}, "sites": [["Ti", "2g", 0, 0, 0.1227], ["Ti", "2g", 0, 0, 0.3673], ["Rh", "1c", 0.5, 0.5, 0], ["Rh", "2h", 0.5, 0.5, 0.2415], ["Zn", "1d", 0.5, 0.5, 0.5]], "relaxed_in": "r²SCAN", "starting_structure": "a calculated one from the Alexandria database"}, "ground_state": {"method": "r²SCAN", "program": "our DFT code", "energy_above_hull_meV_per_atom": 73, "magnetic_order": "antiferromagnetic"}, "run_times": {"this_property": ["Our DFT code, r²SCAN single point with Bader charges (8 atoms, 864 k-points, spin-polarised): 2.9 min on 4 vCPUs (AMD EPYC)."]}}